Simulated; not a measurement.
{"formula": "Ag2Zn2F7", "space_group": "Fd-3m", "property": "lattice thermal conductivity", "of": {"temperature_K": 300}, "method": {"name": "harmonic phonons by finite displacements in r²SCAN", "program": "Our DFT code for the forces and phonopy 4.13 for the interpolation, with our own scripts for the force constants and sums", "known_error": "In our tests of r²SCAN, 11 of 136 crystals with a measured structure had an imaginary mode, and in 7 crystals whose lowest mode was at 20i to 73i cm⁻¹, VASP's lay within 9 cm⁻¹ of it."}, "notes": ["The electrons are smeared by 0.15 eV, which weakens any anomaly that comes from the Fermi surface.", "The k-points can move a metal's low modes far: in our tests a denser mesh raised one by half in one metal, and made a large imaginary one real in another.", "The spectrum is that of this magnetic state, and weak moments that the real metal lacks could hide an instability.", "The remaining notes are on the crystal's structure and ground state.", "Without a U, r²SCAN can turn an insulating oxide or halide with moments into a metal.", "r²SCAN can give a metal moments that are too large, or that the real one lacks, and can choose the wrong order."], "caution": "Some of these results are doubtful; see the notes after them.", "structure": {"origin_choice": 2, "cell": {"a": 10.372}, "sites": [["Ag", "16c", 0, 0, 0], ["Zn", "16d", 0.5, 0.5, 0.5], ["F", "8a", 0.125, 0.125, 0.125], ["F", "48f", 0.4193, 0.125, 0.125]], "relaxed_in": "r²SCAN", "starting_structure": "a calculated one from the Alexandria database"}, "values": {"conductivity_W_per_m_K": null}, "ground_state": {"method": "r²SCAN", "program": "our DFT code", "energy_above_hull_meV_per_atom": 11, "magnetic_order": "ferromagnetic"}, "notes_on_the_results": {"notes": ["No conductivity was calculated, since the Boltzmann equation needs every phonon to be real.", "There are imaginary modes at 1 of the 3 wavevectors that were calculated. The lowest calculated mode is 53i cm⁻¹ at X. It has 85% of its kinetic energy on F and 13% on Zn. F moves furthest. So in r²SCAN the crystal would distort at 0 K, but that functional can invent such a mode in a magnetic metal. In our test it gave a stable ferromagnet (hcp Co) a mode of about 250i cm⁻¹ in two codes, where PBEsol has a real one at 266 cm⁻¹.", "The remaining notes are on the crystal's structure and ground state.", "The Ag ions lie on a symmetry axis and, by a rough count from the net moment, may have their d level partly filled, and no run started from a Jahn–Teller distortion that alternates from ion to ion. So r²SCAN could have missed a gap that needs such a distortion, or an order of the orbitals or charges.", "The ground state's Fermi level lies about 0.2 eV below a gap of about 2.7 eV, with 2 holes between them for every 22 atoms."]}, "run_times": {"this_property": ["Our DFT code, r²SCAN single point, 34 runs (spin-polarised): from 13 s (22 atoms, 6×6×6 k-mesh) to 6.6 min (44 atoms, 256 k-points) on 16 vCPUs (AMD EPYC), summing to 1.8 h.", "phonopy, phonon spectrum and thermal properties from given force constants (22 atoms): 3 s on 4 vCPUs (AMD EPYC).", "phonopy, phonon density of states from given force constants (22 atoms): 2 s on 4 vCPUs (AMD EPYC).", "Together these used 28 vCPU-hours."]}}